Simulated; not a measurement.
{"formula": "Pt5In", "space_group": "C2/m", "property": "relaxed structure and formation energy", "method": {"name": "r²SCAN", "program": "our DFT code", "known_error": "On alloys and other crystals with few anions or none in our tests, it missed measured formation enthalpies by 0.05 eV per atom and volumes by 1.5% on average. Its competing phases and elements may have used any of our builds. Put on one zero, their energies agreed within 0.13 meV per atom in nine of ten, but about one magnetic run in fifty ended in another state."}, "notes": ["A learned potential took the relaxation's first steps, and DFT finished it. No distortion of lower symmetry was looked for, except any that an order of spins or orbitals brings, so the crystal may be unstable against one.", "The values with spin–orbit coupling rest on a further run, with no atom moved. All the others leave it out. In our tests on six compounds, our DFT code and VASP differed by 0.01 eV per atom on average in the coupling's effect on the formation energy.", "The hull is built from a list of measured and predicted phases of these elements, in the same method. Most of those were relaxed by a learned potential and then loosely by DFT, which in a few left the potential's cell as it was.", "In our tests the cohesive energies of 22 transition metals missed by 0.4 eV per atom on average, and a compound carries its elements' errors in proportion.", "The states at the Fermi level are averaged over about 0.1 eV.", "A label such as Pt1 counts that element's sites, in the structure's order.", "The formation energy is relative to fcc Pt and tetragonal In."], "values": {"formation_energy_eV_per_atom": -0.264, "energy_above_hull_meV_per_atom": 25, "cohesive_energy_eV_per_atom": 5.4, "band_gap_eV": 0.0, "states_at_fermi_level_per_eV_per_atom": 0.96, "unenhanced_sommerfeld_coefficient_mJ_per_K2_per_mol_of_atoms": 2.25, "density_g_per_cm3": 18.96, "volume_Å3_per_atom": 15.91, "magnetic_order": "none", "formation_energy_with_spin_orbit_eV_per_atom": -0.242, "band_gap_with_spin_orbit_eV": 0.0, "states_at_fermi_level_with_spin_orbit_per_eV_per_atom": 0.86, "dimensions_of_bonding": 3, "is_polar": false, "nearest_neighbours_Å": {"Pt–Pt": 2.8, "Pt–In": 2.82}, "neighbours": {"Pt1": "10 Pt (4 at 2.81, 2 at 2.82 and 4 at 2.84 Å) and 2 In at 2.82 Å [cuboctahedron]", "Pt2": "10 Pt at 2.80 to 2.90 Å and 2 In at 2.83 Å [cuboctahedron]", "Pt3": "9 Pt (4 at 2.81, 3 at 2.82 and 2 at 2.84 Å) and 3 In (2 at 2.82 and 1 at 2.86 Å) [cuboctahedron]", "In": "12 Pt (6 at 2.82, 4 at 2.83 and 2 at 2.86 Å) [cuboctahedron]"}, "lowest_mixture_of_other_formulas": [{"formula": "Pt3In", "space_group": "Pm-3m", "share_of_atoms": 0.667, "formation_energy_eV_per_atom": -0.433, "structure_is_from": "the Materials Project"}, {"formula": "Pt", "share_of_atoms": 0.333}], "energy_above_that_mixture_meV_per_atom": 25}, "structure": {"cell": {"a": 4.882, "b": 8.539, "c": 4.854, "beta": 109.28}, "sites": [["Pt", "2a", 0, 0, 0], ["Pt", "4g", 0, 0.3302, 0], ["Pt", "4h", 0, 0.1649, 0.5], ["In", "2d", 0, 0.5, 0.5]], "relaxed_in": "r²SCAN", "before_relaxation": {"source": "a calculated one from the Alexandria database", "space_group": "C2/m", "cell": {"a": 4.917, "b": 8.584, "c": 4.909, "beta": 109.2}, "sites": [["Pt", "2a", 0, 0, 0], ["Pt", "4g", 0, 0.3297, 0], ["Pt", "4h", 0, 0.1652, 0.5], ["In", "2d", 0, 0.5, 0.5]]}}, "notes_on_the_results": {"notes": ["Another structure of this formula, one from Alexandria in space group Cmmm, lies 21 meV per atom below the crystal. That structure has a formation energy of −0.285 eV per atom and 15.9 Å³ per atom, and is listed with 6 atoms in its primitive cell. On its own mesh of k-points, that structure's gap is zero in r²SCAN.", "No lower state came from starting with parallel or opposed spins."]}, "run_times": {"relaxation_and_ground_state": ["The learned potential PET-MAD, first guess at the structure, which DFT may not use (6 atoms): 11 s on 4 vCPUs (Intel Xeon).", "Our DFT code, r²SCAN single point, 11 runs (6 atoms): from 11 s (96 k-points, spin-polarised) to 45 s (10×10×10 k-mesh) on 4 vCPUs (Intel Xeon), summing to 4.7 min.", "Our DFT code, r²SCAN relaxation, 2 runs (6 atoms): 9 s (448 k-points, 5 steps) and 18 s (10×10×10 k-mesh, 4 steps) on 16 vCPUs.", "Our DFT code, r²SCAN single point with band energies (6 atoms, 8×8×8 k-mesh, bands at 654 k-points): 15 s on 16 vCPUs (Intel Xeon).", "Our DFT code, r²SCAN single point with density of states (6 atoms, 192 k-points, 1,536-point k-mesh for the density of states): 7 s on 16 vCPUs (AMD EPYC).", "Our DFT code, r²SCAN+SOC single point with density of states (6 atoms, 192 k-points, 1,536-point k-mesh for the density of states): 33 s on 16 vCPUs (Intel Xeon).", "Together these used 41 vCPU-minutes."]}}